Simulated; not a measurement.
{"formula": "Ag3SbSe4", "space_group": "Pmn2_1", "property": "point defect", "of": {"defect": "Cr on Sb's site"}, "method": {"name": "DD-RSH-CAM supercell at one k-point, with the atoms held where r²SCAN+rVV10 left them after a search in PBEsol, and corrected for its size", "program": "VASP 6.6.1, with our DFT code for the band gap and the permittivities, and pydefect 0.10.1 for the correction", "known_error": "Only four levels of V to Ni in semiconductors were checked, which were 0.5 eV from measured ones on average and up to 1.2."}, "notes": ["Only the nearest neighbours are listed, so longer bonds may be left out.", "The remaining notes are on the crystal's structure and ground state.", "r²SCAN+rVV10 puts Cu's and Ag's filled d levels too high, so such a compound's gap is typically 0.6 to 1.1 eV too narrow, and can close."], "caution": "Some of these results are doubtful; see the notes after them.", "values": {"host_band_gap_eV": 1.08, "stable_charges": null, "transition_levels": [{"charges": "0/-1", "above_valence_band_eV": null, "below_conduction_band_eV": null}]}, "structure": {"cell": {"a": 8.137, "b": 7.531, "c": 6.805}, "sites": [["Ag", "2a", 0, 0.1641, 0], ["Ag", "4b", 0.203, 0.2804, 0.3669], ["Sb", "2a", 0, 0.8039, 0.3981], ["Se", "2a", 0, 0.0964, 0.5783], ["Se", "2a", 0, 0.8192, 0.0285], ["Se", "4b", 0.2454, 0.6238, 0.5025]], "relaxed_in": "r²SCAN+rVV10", "starting_structure": "a guess, made by putting other elements into another crystal's structure, and relaxing or resizing it with learned potentials"}, "ground_state": {"method": "r²SCAN+rVV10", "program": "our DFT code", "energy_above_hull_meV_per_atom": 46, "magnetic_order": "none"}, "notes_on_the_results": {"notes": ["Those differ slightly, which adds to the error of any difference between the runs, and can by itself fail a check.", "Charges from +1 to −1 were calculated, in a supercell of 48 atoms whose images lie 10.2 Å apart. There, at one mean-value k-point, away from Γ, VASP relaxed 17 defect structures with PBEsol, and then, with r²SCAN+rVV10, the best at each charge that the defect held. A relaxation stops, often at its first step in the second functional, once it is predicted to gain under 4 meV more in the first or 8 meV in the second, and that gain is counted. One that runs out of steps may have up to 50 meV left. The size correction (after Kumagai and Oba) uses a static permittivity of 11.6 to 12.3 by axis, from our DFT code's perturbation theory with r²SCAN. That functional gives this crystal a direct gap of only 0.37 eV, so the permittivity is a rough one, from a coarse k-mesh that avoids the points of high symmetry.", "VASP then ran DD-RSH-CAM on three of the defect's structures and on the perfect cell, with the atoms held. Those are the states that were stable in r²SCAN or might become so, with any other spin that lay lowest in PBEsol but that neither of the two could hold, and the hybrid hasn't tested any other charge. The valence-band top is the perfect cell's highest level, moved by r²SCAN's step from its k-point to the true top, and the gap of 1.1 eV is DD-RSH-CAM's by our DFT code. These values leave out spin–orbit coupling, which hardly changes the ground state's gap. DD-RSH-CAM's share of exact exchange falls from 100% at short range to 10% at long range, which is the inverse of the crystal's electronic permittivity, and is half way between at 0.4 Å.", "As the Fermi level rises through the gap, the defect's charge seems to go from 0 to −1. (0/−1) isn't settled, and came out 0.31 eV above the valence-band top and 0.77 eV below the conduction-band bottom. No positive state was found to be stable in the gap.", "Counting from the valence-band top, the study from r²SCAN+rVV10's energies, in HSE06's gap of 0.9 eV, has (+1/0) at 0.06 eV; (0/−1) at 0.58 eV. That puts (+1/0) 0.81 eV and (0/−1) 0.29 eV below HSE06's conduction-band bottom.", "At a charge of 0, with one unpaired electron and 63% of the atoms' spin on one Cr, it has 4 Se at 2.31 Å, where Sb had 4 Se at 2.52 Å. At a charge of −1, with two unpaired electrons and 76% of the atoms' spin on one Cr, it has 4 Se at 2.34 Å, where Sb had 4 Se at 2.52 Å.", "At a charge of 0, DD-RSH-CAM leaves a force of 1.2 eV/Å, net of any in the perfect cell, on an atom, so that state might gain up to some tenths of an eV by relaxing.", "Where Cr has a partly filled d or f shell, its levels are less sure, since its structures and spins come from semilocal functionals, and a hybrid too can misplace such a shell. At a charge of 0 the host's own atoms have taken moments in the hybrid, which the runs without spin lack. That can make it far too stable, so these levels and energies can't be trusted.", "The remaining notes are on the crystal's structure and ground state.", "The crystal's relaxation moved far from the starting structure.", "The ground state's band edges weren't searched for again with spin–orbit coupling, so its gap with that may be too wide."]}, "run_times": {"this_property": ["Our DFT code, r²SCAN DFPT permittivity and Born charges with their ground state (16 atoms, 96 k-points, further k-points of its own for the field's response): 2.5 min on 16 vCPUs (AMD EPYC).", "Our DFT code, RPA@r²SCAN dielectric matrix at one q-point with its ground state (16 atoms, 2 k-points, 1,740 empty bands, 150 eV screening cutoff): 56 s on 16 vCPUs (AMD EPYC).", "Our DFT code, DD-RSH-CAM single point (16 atoms, 36 k-points): 4.7 min on 16 vCPUs (AMD EPYC).", "Our DFT code, DD-RSH-CAM's screened stand-in single point with band energies (16 atoms, 36 k-points, bands at 1 k-point): 4.9 min on 16 vCPUs (Intel Xeon).", "Our DFT code, r²SCAN single point, 2 runs (16 atoms): 21 s (24 k-points) and 41 s (96 k-points) on 4 vCPUs (AMD EPYC).", "Our DFT code, r²SCAN single point with band energies (16 atoms, 54 k-points, bands at 63 k-points): 28 s on 16 vCPUs (AMD EPYC).", "Our DFT code, r²SCAN single point with band energies, 2 runs (16 atoms, 54 k-points): 34 s (bands at 9 k-points) and 35 s (bands at 7 k-points) on 4 vCPUs (AMD EPYC).", "Our DFT code, HSE06 single point with band energies (16 atoms, 36 k-points, bands at 2 k-points): 5.0 min on 16 vCPUs (AMD EPYC).", "Our DFT code, HSE06 single point (16 atoms, 36 k-points): 5.2 min on 16 vCPUs (AMD EPYC).", "Our DFT code, r²SCAN single point with band energies (16 atoms, 54 k-points, bands at 4 k-points): 24 s on 4 vCPUs (AMD EPYC).", "Our DFT code, r²SCAN DFPT permittivity and Born charges with their ground state (16 atoms, 24 k-points): 6.6 min on 16 vCPUs (AMD EPYC).", "Our DFT code, r²SCAN DFPT Γ-point phonons with their ground state (16 atoms, 24 k-points): 52 min on 16 vCPUs (AMD EPYC).", "pydefect, finite-size charge corrections, 17 runs: 2 to 4 s each on 4 vCPUs, summing to 44 s.", "Its runs, timed or not, include those on the perfect crystal, and the semilocal search for the defect's structures."]}}